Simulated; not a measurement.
{"formula": "InPuSn2Br8", "space_group": "P-1", "property": "magnetic ground state among collinear orders", "method": {"name": "r²SCAN+U (U = 1 eV on Pu)", "program": "dft", "known_error": "Our tests don't give its error for the magnetic order of a compound of Np or Pu, and it can choose the wrong order, or give one to a crystal that really has none."}, "notes": ["The moments are spins alone, and a site's is that within a sphere whose radius is about 0.4 of its atom's shortest bond.", "The values with spin–orbit coupling rest on a further run, with no atom moved and the spins started along c. All the others leave it out. A small change in an actinide's spin doesn't show that the coupling matters little.", "The moments on plutonium are the spins alone, without the orbital moment, which opposes the spin and is usually as large or larger. The real moments on plutonium, and their order, may be quite different, or they may vanish. With five 5f electrons plutonium's real moment is about 1 μB at most, and with six it is zero, so a larger spin here doesn't mean a larger real moment."], "caution": "Some of these results are doubtful; see the notes after them.", "structure": {"cell": {"a": 6.663, "b": 7.193, "c": 9.379, "alpha": 86.19, "beta": 88.01, "gamma": 89.04}, "sites": [["In", "1a", 0, 0, 0], ["Pu", "1b", 0, 0, 0.5], ["Sn", "2i", 0.497, 0.5086, 0.755], ["Br", "2i", 0.2338, 0.8307, 0.2768], ["Br", "2i", 0.2446, 0.3326, 0.4695], ["Br", "2i", 0.2608, 0.8642, 0.725], ["Br", "2i", 0.2646, 0.3656, 0.0471]], "relaxed_in": "r²SCAN+U (U = 1 eV on Pu)", "starting_structure": "a calculated one from the Alexandria database"}, "values": {"magnetic_order": "ferromagnetic", "kind_of_order_is_decided_in_this_method": false, "net_moment_μB_per_formula_unit": 5.0, "magnetisation_T": 0.13, "site_moments_μB": {"Pu": 4.82}, "with_spin_orbit": {"sizes_of_spin_moments_μB": {"Pu": 4.66}, "net_spin_moment_μB_per_formula_unit": 4.86}, "without_it_on_the_same_k_points": {"sizes_of_spin_moments_μB": {"Pu": 4.82}, "net_spin_moment_μB_per_formula_unit": 5.0}, "list_of_orders": [{"order": "spins opposed in all of the Pu–Pu pairs at 6.66 Å, none at 7.19 Å and none at 9.38 Å", "energy_meV_per_magnetic_atom": -1.7}, {"order": "spins opposed in none of the Pu–Pu pairs at 6.66 Å, all at 7.19 Å and none at 9.38 Å", "energy_meV_per_magnetic_atom": -1.7}, {"order": "spins opposed in none of the Pu–Pu pairs at 6.66 Å, none at 7.19 Å and all at 9.38 Å", "energy_meV_per_magnetic_atom": -1.1}, {"order": "spins opposed in none of the Pu–Pu pairs at 6.66 Å, all at 7.19 Å and all at 9.38 Å", "energy_meV_per_magnetic_atom": -0.3}, {"order": "parallel spins", "energy_meV_per_magnetic_atom": 0}]}, "ground_state": {"method": "r²SCAN+U", "program": "dft", "energy_above_hull_meV_per_atom": 41}, "notes_on_the_results": {"notes": ["By their coarse meshes of k-points, the list's energies can be several meV off.", "The crystal's relaxation moved far from the starting structure.", "The crystal's relaxation began in space group P2/m with 12 atoms in the primitive cell, and didn't keep that symmetry.", "The magnetic order is undecided, since the lowest states are too close to rank with confidence. One of them has opposed spins and no net moment, and the values are for another.", "This is the lowest state found from eight collinear starts. The list's distances and energies, per Pu, are from rougher runs with fewer k-points, on the structure relaxed from parallel spins. With the full k-points, and relaxed only where that promised a gain, the best other state lies 0.2 meV per Pu higher. The gap depends on the order: in r²SCAN+U and on the same k-points, another state, with opposed spins and no net moment, has a gap that is 0.06 eV wider. The list leaves out further states, from 0.0 up.", "The electrons with a U may settle in several states, and this is the lowest that a search found in this cell. The orbitals with a U have less symmetry than the starting structure, and the atoms were free to follow. An order of f orbitals can distort a crystal far more here than it really does."]}}